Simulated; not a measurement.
{"material": "amorphous AlBO₃ on GaN", "family": "amorphous insulators on GaN and silicon carbide", "design": {"channel": "GaN", "host": "Al", "guest": "B", "share": 0.5, "nitrogen": 0}, "what": "one periodic stack of amorphous AlBO₃ and GaN(0001), with two interfaces", "formula": "Al27Ga120B27H18N120O90", "method": "Quenched from the melt with the learned potential PET-MAD, and partly relaxed in r²SCAN with the channel's inner planes held. The barriers use this stack's line-up, HSE06 edges for the channel, and dielectric-dependent PBE0 edges for the vibrating glass. The channel is two mirrored halves, whose backs are capped with hydrogen and face each other across a gap.", "check_against_measurements": {"summary": "Barriers for holes were compared with 18 photoemission values from three groups, mostly of simple oxides on GaN. A change of insulator within one group's values was 0.63 eV off, against 1.03 eV for predicting no change, but among the metal oxides alone it was hardly better than predicting no change. Barriers for electrons failed the same check (1.6 eV off, no better than no change), and oxynitrides, the interface's own dipole and the other properties are unchecked.", "properties": {"barrier for holes": {"bar": "missed, with an error in a change of 0.63 eV, where 0.5 was allowed and predicting no change gives 1.03", "least_change_taken_as_resolved": "0.65 eV"}}, "failed": {"barrier for electrons": "an error in a change of 1.63 eV, against a bar of 0.50 and 1.60 for predicting no change"}}, "known_limit": "Against 12 measured cases on GaN and SiC, ten of this method's conduction edges were within about 0.8 eV, as often high as low. MgO's was about 3 eV too low, and that of an oxide of Al and Ti 1.5 eV too high. So a change in the barrier for electrons between insulators was no better than predicting none.", "caveats": ["By our own rule, a cell is partly crystallised if its cations' strongest Bragg peak is over half a perfect crystal's. Glassy ones have 0.15 to 0.4 of it, and some lie between.", "The hybrid's gaps of these glasses can miss those of real films by about 2 eV either way. Silica's is 9.9 eV against a measured 8.9 (Afanas'ev and Stesmans, 2000), and MgO's barriers on GaN are 2.3 eV for holes and 0.1 for electrons, against a measured 1.2 and 2.8 (Supardan and colleagues, 2019)."], "against_photoemission": "This very pair wasn't compared. In the check's Al₂O₃ on GaN, the insulator's conduction edge over the channel's valence edge is 0.13 eV above the median of 3 series of measurements (whose values span 0.8 eV), and the barrier for holes is within 0.1 eV of the median of 2 series of measurements (whose values span 0.8 eV). In the check's Al₀.₆₄Ti₀.₃₆O₁.₆₈ on GaN, the insulator's conduction edge over the channel's valence edge is 1.55 eV above one group's measured value, and the barrier for holes is 0.66 eV above one group's measured value. This design may miss by another amount.", "quench_ps": 13.8, "partly_crystallised": false, "strongest_bragg_peak_of_the_cations": 0.208, "barriers_ev": {"electrons": 4.168, "holes": 1.161}, "r2scan_gap_at_one_k_point_ev": 1.111, "largest_force_left_ev_angstrom": 0.091, "structure_from_learned_potential": {"lattice_angstrom": [[9.567, 5.524, 0.0], [-9.567, 5.524, 0.0], [0.0, 0.0, 46.987]], "sites_fractional": [["Ga", 0.9951, 0.4994, 0.5958], ["Ga", 0.1672, 0.8324, 0.5956], ["Ga", 0.9994, 0.0011, 0.5923], ["Ga", 0.1654, 0.3328, 0.598], ["Ga", 0.3284, 0.6665, 0.5948], ["Ga", 0.3223, 0.1567, 0.6008], ["Ga", 0.4946, 0.5032, 0.5973], ["Ga", 0.6695, 0.835, 0.5984], ["Ga", 0.4966, 0.0056, 0.5985], ["Ga", 0.6701, 0.3303, 0.597], ["Ga", 0.8311, 0.6679, 0.5962], ["Ga", 0.8293, 0.166, 0.5961], ["N", 0.1629, 0.6642, 0.5812], ["N", 0.3302, 0.0004, 0.5831], ["N", 0.1672, 0.1693, 0.5828], ["N", 0.3308, 0.5011, 0.5825], ["N", 0.5005, 0.8365, 0.5861], ["N", 0.4964, 0.3304, 0.588], ["N", 0.6639, 0.6678, 0.5836], ["N", 0.8308, 0.0013, 0.5827], ["N", 0.6648, 0.1653, 0.5822], ["N", 0.8301, 0.5024, 0.5825], ["N", 0.9991, 0.8308, 0.5825], ["N", 0.9972, 0.3327, 0.5843], ["Ga", 0.166, 0.6663, 0.5408], ["Ga", 0.3332, 0.0007, 0.5421], ["Ga", 0.1683, 0.1682, 0.5417], ["Ga", 0.3328, 0.4998, 0.5415], ["Ga", 0.5006, 0.8347, 0.5427], ["Ga", 0.499, 0.3321, 0.5433], ["Ga", 0.6663, 0.667, 0.5419], ["Ga", 0.8323, 0.0003, 0.5413], ["Ga", 0.6663, 0.1664, 0.5415], ["Ga", 0.8331, 0.5004, 0.5414], ["Ga", 0.0002, 0.832, 0.5412], ["Ga", 0.0001, 0.3333, 0.5422], ["N", 0.0, 0.5, 0.5282], ["N", 0.1667, 0.8333, 0.5282], ["N", 0.0, 0.0, 0.5282], ["N", 0.1667, 0.3333, 0.5282], ["N", 0.3333, 0.6667, 0.5282], ["N", 0.3333, 0.1667, 0.5282], ["N", 0.5, 0.5, 0.5282], ["N", 0.6667, 0.8333, 0.5282], ["N", 0.5, 0.0, 0.5282], ["N", 0.6667, 0.3333, 0.5282], ["N", 0.8333, 0.6667, 0.5282], ["N", 0.8333, 0.1667, 0.5282], ["Ga", 0.0, 0.5, 0.4866], ["Ga", 0.1667, 0.8333, 0.4866], ["Ga", 0.0, 0.0, 0.4866], ["Ga", 0.1667, 0.3333, 0.4866], ["Ga", 0.3333, 0.6667, 0.4866], ["Ga", 0.3333, 0.1667, 0.4866], ["Ga", 0.5, 0.5, 0.4866], ["Ga", 0.6667, 0.8333, 0.4866], ["Ga", 0.5, 0.0, 0.4866], ["Ga", 0.6667, 0.3333, 0.4866], ["Ga", 0.8333, 0.6667, 0.4866], ["Ga", 0.8333, 0.1667, 0.4866], ["N", 0.1667, 0.6667, 0.473], ["N", 0.3333, 1.0, 0.473], ["N", 0.1667, 0.1667, 0.473], ["N", 0.3333, 0.5, 0.473], ["N", 0.5, 0.8333, 0.473], ["N", 0.5, 0.3333, 0.473], ["N", 0.6667, 0.6667, 0.473], ["N", 0.8333, 1.0, 0.473], ["N", 0.6667, 0.1667, 0.473], ["N", 0.8333, 0.5, 0.473], ["N", 0.0, 0.8333, 0.473], ["N", 1.0, 0.3333, 0.473], ["Ga", 0.1667, 0.6667, 0.4313], ["Ga", 0.3333, 1.0, 0.4313], ["Ga", 0.1667, 0.1667, 0.4313], ["Ga", 0.3333, 0.5, 0.4313], ["Ga", 0.5, 0.8333, 0.4313], ["Ga", 0.5, 0.3333, 0.4313], ["Ga", 0.6667, 0.6667, 0.4313], ["Ga", 0.8333, 1.0, 0.4313], ["Ga", 0.6667, 0.1667, 0.4313], ["Ga", 0.8333, 0.5, 0.4313], ["Ga", 0.0, 0.8333, 0.4313], ["Ga", 1.0, 0.3333, 0.4313], ["N", 0.0, 0.5, 0.4177], ["N", 0.1667, 0.8333, 0.4177], ["N", 0.0, 0.0, 0.4177], ["N", 0.1667, 0.3333, 0.4177], ["N", 0.3333, 0.6667, 0.4177], ["N", 0.3333, 0.1667, 0.4177], ["N", 0.5, 0.5, 0.4177], ["N", 0.6667, 0.8333, 0.4177], ["N", 0.5, 0.0, 0.4177], ["N", 0.6667, 0.3333, 0.4177], ["N", 0.8333, 0.6667, 0.4177], ["N", 0.8333, 0.1667, 0.4177], ["Ga", 0.0, 0.5, 0.376], ["Ga", 0.1667, 0.8333, 0.376], ["Ga", 0.0, 0.0, 0.376], ["Ga", 0.1667, 0.3333, 0.376], ["Ga", 0.3333, 0.6667, 0.376], ["Ga", 0.3333, 0.1667, 0.376], ["Ga", 0.5, 0.5, 0.376], ["Ga", 0.6667, 0.8333, 0.376], ["Ga", 0.5, 0.0, 0.376], ["Ga", 0.6667, 0.3333, 0.376], ["Ga", 0.8333, 0.6667, 0.376], ["Ga", 0.8333, 0.1667, 0.376], ["N", 0.1667, 0.6667, 0.3624], ["N", 0.3333, 1.0, 0.3624], ["N", 0.1667, 0.1667, 0.3624], ["N", 0.3333, 0.5, 0.3624], ["N", 0.5, 0.8333, 0.3624], ["N", 0.5, 0.3333, 0.3624], ["N", 0.6667, 0.6667, 0.3624], ["N", 0.8333, 1.0, 0.3624], ["N", 0.6667, 0.1667, 0.3624], ["N", 0.8333, 0.5, 0.3624], ["N", 0.0, 0.8333, 0.3624], ["N", 1.0, 0.3333, 0.3624], ["H", 0.3333, 1.0, 0.3407], ["H", 0.1667, 0.1667, 0.3407], ["H", 0.3333, 0.5, 0.3407], ["H", 0.5, 0.8333, 0.3407], ["H", 0.6667, 0.6667, 0.3407], ["H", 0.6667, 0.1667, 0.3407], ["H", 0.8333, 0.5, 0.3407], ["H", 0.0, 0.8333, 0.3407], ["H", 1.0, 0.3333, 0.3407], ["Ga", 0.9978, 0.5026, 0.9989], ["Ga", 0.1775, 0.8355, 0.0004], ["Ga", 0.0134, 0.0022, 0.0003], ["Ga", 0.1642, 0.3317, 0.0023], ["Ga", 0.3363, 0.6704, 0.9987], ["Ga", 0.3337, 0.1655, 0.9983], ["Ga", 0.5011, 0.5056, 0.0007], ["Ga", 0.6694, 0.8397, 0.9996], ["Ga", 0.4987, 0.9978, 0.0015], ["Ga", 0.6672, 0.3362, 0.006], ["Ga", 0.8377, 0.6745, 0.9978], ["Ga", 0.8428, 0.1778, 0.9968], ["N", 0.1653, 0.6609, 0.0138], ["N", 0.3375, 0.0055, 0.0146], ["N", 0.1744, 0.17, 0.0148], ["N", 0.3327, 0.4993, 0.0139], ["N", 0.5024, 0.8343, 0.0143], ["N", 0.5005, 0.3369, 0.0132], ["N", 0.6711, 0.6721, 0.0126], ["N", 0.8434, 0.0094, 0.011], ["N", 0.674, 0.1715, 0.0131], ["N", 0.8323, 0.5059, 0.0131], ["N", 0.0048, 0.8298, 0.0138], ["N", 0.999, 0.3392, 0.0138], ["Ga", 0.1668, 0.6655, 0.055], ["Ga", 0.3334, 0.0009, 0.0555], ["Ga", 0.1682, 0.1669, 0.0556], ["Ga", 0.333, 0.5003, 0.0553], ["Ga", 0.4998, 0.8325, 0.0554], ["Ga", 0.4981, 0.3333, 0.0556], ["Ga", 0.6679, 0.6676, 0.0548], ["Ga", 0.8353, 0.0021, 0.0542], ["Ga", 0.6683, 0.1661, 0.0556], ["Ga", 0.8352, 0.5028, 0.0556], ["Ga", 0.0008, 0.8324, 0.0552], ["Ga", 0.9993, 0.3341, 0.0552], ["N", 0.0, 0.5, 0.0689], ["N", 0.1667, 0.8333, 0.0689], ["N", 0.0, 0.0, 0.0689], ["N", 0.1667, 0.3333, 0.0689], ["N", 0.3333, 0.6667, 0.0689], ["N", 0.3333, 0.1667, 0.0689], ["N", 0.5, 0.5, 0.0689], ["N", 0.6667, 0.8333, 0.0689], ["N", 0.5, 0.0, 0.0689], ["N", 0.6667, 0.3333, 0.0689], ["N", 0.8333, 0.6667, 0.0689], ["N", 0.8333, 0.1667, 0.0689], ["Ga", 0.0, 0.5, 0.1105], ["Ga", 0.1667, 0.8333, 0.1105], ["Ga", 0.0, 0.0, 0.1105], ["Ga", 0.1667, 0.3333, 0.1105], ["Ga", 0.3333, 0.6667, 0.1105], ["Ga", 0.3333, 0.1667, 0.1105], ["Ga", 0.5, 0.5, 0.1105], ["Ga", 0.6667, 0.8333, 0.1105], ["Ga", 0.5, 0.0, 0.1105], ["Ga", 0.6667, 0.3333, 0.1105], ["Ga", 0.8333, 0.6667, 0.1105], ["Ga", 0.8333, 0.1667, 0.1105], ["N", 0.1667, 0.6667, 0.1242], ["N", 0.3333, 1.0, 0.1242], ["N", 0.1667, 0.1667, 0.1242], ["N", 0.3333, 0.5, 0.1242], ["N", 0.5, 0.8333, 0.1242], ["N", 0.5, 0.3333, 0.1242], ["N", 0.6667, 0.6667, 0.1242], ["N", 0.8333, 1.0, 0.1242], ["N", 0.6667, 0.1667, 0.1242], ["N", 0.8333, 0.5, 0.1242], ["N", 0.0, 0.8333, 0.1242], ["N", 1.0, 0.3333, 0.1242], ["Ga", 0.1667, 0.6667, 0.1658], ["Ga", 0.3333, 1.0, 0.1658], ["Ga", 0.1667, 0.1667, 0.1658], ["Ga", 0.3333, 0.5, 0.1658], ["Ga", 0.5, 0.8333, 0.1658], ["Ga", 0.5, 0.3333, 0.1658], ["Ga", 0.6667, 0.6667, 0.1658], ["Ga", 0.8333, 1.0, 0.1658], ["Ga", 0.6667, 0.1667, 0.1658], ["Ga", 0.8333, 0.5, 0.1658], ["Ga", 0.0, 0.8333, 0.1658], ["Ga", 1.0, 0.3333, 0.1658], ["N", 0.0, 0.5, 0.1794], ["N", 0.1667, 0.8333, 0.1794], ["N", 0.0, 0.0, 0.1794], ["N", 0.1667, 0.3333, 0.1794], ["N", 0.3333, 0.6667, 0.1794], ["N", 0.3333, 0.1667, 0.1794], ["N", 0.5, 0.5, 0.1794], ["N", 0.6667, 0.8333, 0.1794], ["N", 0.5, 0.0, 0.1794], ["N", 0.6667, 0.3333, 0.1794], ["N", 0.8333, 0.6667, 0.1794], ["N", 0.8333, 0.1667, 0.1794], ["Ga", 0.0, 0.5, 0.2211], ["Ga", 0.1667, 0.8333, 0.2211], ["Ga", 0.0, 0.0, 0.2211], ["Ga", 0.1667, 0.3333, 0.2211], ["Ga", 0.3333, 0.6667, 0.2211], ["Ga", 0.3333, 0.1667, 0.2211], ["Ga", 0.5, 0.5, 0.2211], ["Ga", 0.6667, 0.8333, 0.2211], ["Ga", 0.5, 0.0, 0.2211], ["Ga", 0.6667, 0.3333, 0.2211], ["Ga", 0.8333, 0.6667, 0.2211], ["Ga", 0.8333, 0.1667, 0.2211], ["N", 0.1667, 0.6667, 0.2347], ["N", 0.3333, 1.0, 0.2347], ["N", 0.1667, 0.1667, 0.2347], ["N", 0.3333, 0.5, 0.2347], ["N", 0.5, 0.8333, 0.2347], ["N", 0.5, 0.3333, 0.2347], ["N", 0.6667, 0.6667, 0.2347], ["N", 0.8333, 1.0, 0.2347], ["N", 0.6667, 0.1667, 0.2347], ["N", 0.8333, 0.5, 0.2347], ["N", 0.0, 0.8333, 0.2347], ["N", 1.0, 0.3333, 0.2347], ["H", 0.3333, 1.0, 0.2564], ["H", 0.1667, 0.1667, 0.2564], ["H", 0.3333, 0.5, 0.2564], ["H", 0.5, 0.8333, 0.2564], ["H", 0.6667, 0.6667, 0.2564], ["H", 0.6667, 0.1667, 0.2564], ["H", 0.8333, 0.5, 0.2564], ["H", 0.0, 0.8333, 0.2564], ["H", 1.0, 0.3333, 0.2564], ["O", 0.1162, 0.2774, 0.9655], ["O", 0.6785, 0.8532, 0.9608], ["Al", 0.5356, 0.1435, 0.9405], ["O", 0.2881, 0.5237, 0.6879], ["O", 0.7405, 0.7187, 0.6811], ["O", 0.3447, 0.7638, 0.8383], ["Al", 0.221, 0.8563, 0.7393], ["O", 0.6555, 0.8515, 0.9123], ["O", 0.7777, 0.9602, 0.7847], ["Al", 0.5696, 0.4424, 0.9324], ["O", 0.2832, 0.8226, 0.9702], ["O", 0.9508, 0.605, 0.6847], ["B", 0.533, 0.4651, 0.7152], ["O", 0.5724, 0.5755, 0.8675], ["O", 0.8493, 0.6948, 0.9568], ["O", 0.5548, 0.7824, 0.7394], ["O", 0.7575, 0.2629, 0.6769], ["B", 0.896, 0.4513, 0.8858], ["O", 0.9607, 0.5078, 0.8622], ["O", 0.0641, 0.9397, 0.6721], ["O", 0.2476, 0.0964, 0.6373], ["B", 0.3362, 0.1694, 0.9315], ["O", 0.6389, 0.0921, 0.9181], ["O", 0.0408, 0.0522, 0.713], ["B", 0.3095, 0.6308, 0.8341], ["Al", 0.2472, 0.8482, 0.8362], ["O", 0.3894, 0.6095, 0.7834], ["Al", 0.7715, 0.8004, 0.9354], ["O", 0.5523, 0.9545, 0.6665], ["B", 0.9725, 0.6724, 0.709], ["O", 0.3936, 0.1788, 0.9609], ["O", 0.3819, 0.0809, 0.9183], ["O", 0.1259, 0.5698, 0.7651], ["B", 0.0232, 0.2701, 0.9455], ["O", 0.9062, 0.1511, 0.8173], ["Al", 0.7182, 0.9938, 0.659], ["B", 0.3977, 0.5473, 0.948], ["O", 0.4173, 0.4946, 0.7305], ["Al", 0.6197, 0.5631, 0.66], ["B", 0.2662, 0.808, 0.9414], ["O", 0.6746, 0.6134, 0.9141], ["O", 0.8189, 0.309, 0.8941], ["B", 0.7286, 0.8962, 0.8864], ["O", 0.6433, 0.2279, 0.7317], ["O", 0.2599, 0.291, 0.8741], ["O", 0.5048, 0.0858, 0.6328], ["O", 0.4997, 0.5077, 0.96], ["O", 0.3471, 0.8072, 0.7344], ["Al", 0.8124, 0.2382, 0.8128], ["B", 0.3861, 0.5157, 0.7025], ["B", 0.776, 0.2568, 0.6494], ["B", 0.1193, 0.0147, 0.6465], ["O", 0.5735, 0.9971, 0.7424], ["O", 0.27, 0.192, 0.7872], ["O", 0.2731, 0.6374, 0.635], ["O", 0.9546, 0.5056, 0.9601], ["O", 0.9959, 0.976, 0.6312], ["Al", 0.6086, 0.2799, 0.6942], ["Al", 0.0066, 0.7868, 0.7937], ["O", 0.0602, 0.2871, 0.9181], ["O", 0.165, 0.8916, 0.7731], ["O", 0.1782, 0.5353, 0.8219], ["B", 0.0691, 0.0171, 0.9402], ["O", 0.7849, 0.3599, 0.6305], ["O", 0.8856, 0.2428, 0.9552], ["B", 0.9141, 0.043, 0.7075], ["Al", 0.969, 0.6482, 0.9386], ["O", 0.1901, 0.9524, 0.7141], ["O", 0.9082, 0.4466, 0.7393], ["O", 0.5521, 0.0262, 0.9645], ["O", 0.025, 0.5583, 0.6352], ["B", 0.0326, 0.5557, 0.7459], ["O", 0.8474, 0.0753, 0.7268], ["O", 0.097, 0.9907, 0.9672], ["O", 0.8955, 0.4155, 0.806], ["O", 0.6677, 0.5806, 0.7236], ["O", 0.1621, 0.3316, 0.7796], ["O", 0.4159, 0.0741, 0.755], ["B", 0.7675, 0.6816, 0.7076], ["B", 0.1579, 0.21, 0.7832], ["B", 0.5369, 0.1053, 0.7425], ["B", 0.4808, 0.8496, 0.7381], ["O", 0.7505, 0.1917, 0.7766], ["O", 0.3868, 0.5744, 0.8443], ["Al", 0.2127, 0.5028, 0.7848], ["O", 0.4912, 0.509, 0.6874], ["B", 0.1633, 0.6701, 0.6368], ["O", 0.7528, 0.0108, 0.8731], ["B", 0.6721, 0.6597, 0.8858], ["O", 0.1393, 0.7704, 0.9299], ["O", 0.9109, 0.8458, 0.8114], ["O", 0.6738, 0.4417, 0.6679], ["O", 0.8163, 0.6607, 0.6364], ["O", 0.6823, 0.1935, 0.8398], ["Al", 0.3542, 0.9453, 0.894], ["O", 0.1877, 0.3481, 0.6357], ["O", 0.1889, 0.1293, 0.9263], ["O", 0.6723, 0.431, 0.7724], ["O", 0.6645, 0.6488, 0.7769], ["O", 0.4454, 0.2529, 0.8515], ["Al", 0.8341, 0.3585, 0.9336], ["O", 0.8526, 0.9932, 0.6802], ["Al", 0.7628, 0.3475, 0.7602], ["O", 0.7199, 0.8612, 0.6369], ["O", 0.6584, 0.3368, 0.9424], ["O", 0.8818, 0.647, 0.7742], ["Al", 0.6905, 0.1277, 0.8793], ["O", 0.941, 0.9477, 0.9285], ["B", 0.7407, 0.5716, 0.7737], ["O", 0.3843, 0.6445, 0.9627], ["Al", 0.5809, 0.9247, 0.9364], ["O", 0.3335, 0.4885, 0.924], ["Al", 0.0202, 0.545, 0.8267], ["O", 0.1929, 0.8026, 0.6336], ["O", 0.8939, 0.524, 0.9108], ["Al", 0.7434, 0.796, 0.8023], ["O", 0.5098, 0.3364, 0.7142], ["O", 0.6185, 0.7364, 0.8287], ["Al", 0.7461, 0.0512, 0.7562], ["Al", 0.8642, 0.8557, 0.657], ["O", 0.0853, 0.7268, 0.8197], ["O", 0.7988, 0.1524, 0.6369], ["Al", 0.8532, 0.5254, 0.6542], ["O", 0.0725, 0.6822, 0.729], ["Al", 0.305, 0.5039, 0.6509], ["O", 0.5021, 0.0409, 0.8723], ["B", 0.5064, 0.0484, 0.6613], ["O", 0.3628, 0.018, 0.8171], ["O", 0.0259, 0.089, 0.7824], ["B", 0.9127, 0.07, 0.7969], ["B", 0.1041, 0.9836, 0.7015], ["Al", 0.3059, 0.0594, 0.7836], ["O", 0.9039, 0.7448, 0.7164], ["B", 0.5284, 0.6344, 0.8452], ["Al", 0.2341, 0.3136, 0.9114], ["O", 0.2233, 0.8917, 0.87], ["O", 0.4105, 0.309, 0.9186], ["O", 0.7693, 0.7974, 0.8796], ["O", 0.3825, 0.8464, 0.9233], ["B", 0.3539, 0.2742, 0.8627], ["Al", 0.5067, 0.6267, 0.7586], ["O", 0.4842, 0.5467, 0.6358], ["O", 0.4801, 0.1155, 0.6819], ["Al", 0.4986, 0.1285, 0.8413]]}, "structure_after_r2scan": {"lattice_angstrom": [[9.567, 5.524, 0.0], [-9.567, 5.524, 0.0], [0.0, 0.0, 46.987]], "sites_fractional": [["Ga", 0.9968, 0.4989, 0.5955], ["Ga", 0.1675, 0.8309, 0.5961], ["Ga", 0.0005, 0.9995, 0.5934], ["Ga", 0.1678, 0.3327, 0.5984], ["Ga", 0.3302, 0.6663, 0.5951], ["Ga", 0.3247, 0.1557, 0.6014], ["Ga", 0.4971, 0.5035, 0.5976], ["Ga", 0.6719, 0.8364, 0.6001], ["Ga", 0.4971, 0.0057, 0.5987], ["Ga", 0.6709, 0.3289, 0.5973], ["Ga", 0.8289, 0.6621, 0.5963], ["Ga", 0.8304, 0.165, 0.5964], ["N", 0.1649, 0.6641, 0.5812], ["N", 0.33, 0.9988, 0.5832], ["N", 0.1681, 0.1677, 0.5833], ["N", 0.3328, 0.5012, 0.5826], ["N", 0.5026, 0.837, 0.5866], ["N", 0.4978, 0.3302, 0.5879], ["N", 0.6653, 0.6697, 0.5839], ["N", 0.8326, 0.0003, 0.5832], ["N", 0.666, 0.1644, 0.5823], ["N", 0.8311, 0.4988, 0.5821], ["N", 0.9982, 0.8284, 0.5832], ["N", 0.9988, 0.3317, 0.5844], ["Ga", 0.1664, 0.6665, 0.5408], ["Ga", 0.333, 0.0005, 0.5422], ["Ga", 0.1683, 0.168, 0.5421], ["Ga", 0.333, 0.4998, 0.5417], ["Ga", 0.5013, 0.8349, 0.5431], ["Ga", 0.4991, 0.3321, 0.5436], ["Ga", 0.6664, 0.6676, 0.5423], ["Ga", 0.8324, 0.9999, 0.5418], ["Ga", 0.6664, 0.1664, 0.5416], ["Ga", 0.8331, 0.5, 0.5413], ["Ga", 0.0, 0.8317, 0.5417], ["Ga", 0.0004, 0.3331, 0.5424], ["N", 0.0, 0.5, 0.5282], ["N", 0.1667, 0.8333, 0.5282], ["N", 0.0, 0.0, 0.5282], ["N", 0.1667, 0.3333, 0.5282], ["N", 0.3333, 0.6667, 0.5282], ["N", 0.3333, 0.1667, 0.5282], ["N", 0.5, 0.5, 0.5282], ["N", 0.6667, 0.8333, 0.5282], ["N", 0.5, 0.0, 0.5282], ["N", 0.6667, 0.3333, 0.5282], ["N", 0.8333, 0.6667, 0.5282], ["N", 0.8333, 0.1667, 0.5282], ["Ga", 0.0, 0.5, 0.4866], ["Ga", 0.1667, 0.8333, 0.4866], ["Ga", 0.0, 0.0, 0.4866], ["Ga", 0.1667, 0.3333, 0.4866], ["Ga", 0.3333, 0.6667, 0.4866], ["Ga", 0.3333, 0.1667, 0.4866], ["Ga", 0.5, 0.5, 0.4866], ["Ga", 0.6667, 0.8333, 0.4866], ["Ga", 0.5, 0.0, 0.4866], ["Ga", 0.6667, 0.3333, 0.4866], ["Ga", 0.8333, 0.6667, 0.4866], ["Ga", 0.8333, 0.1667, 0.4866], ["N", 0.1667, 0.6667, 0.473], ["N", 0.3333, 1.0, 0.473], ["N", 0.1667, 0.1667, 0.473], ["N", 0.3333, 0.5, 0.473], ["N", 0.5, 0.8333, 0.473], ["N", 0.5, 0.3333, 0.473], ["N", 0.6667, 0.6667, 0.473], ["N", 0.8333, 1.0, 0.473], ["N", 0.6667, 0.1667, 0.473], ["N", 0.8333, 0.5, 0.473], ["N", 0.0, 0.8333, 0.473], ["N", 1.0, 0.3333, 0.473], ["Ga", 0.1667, 0.6667, 0.4313], ["Ga", 0.3333, 1.0, 0.4313], ["Ga", 0.1667, 0.1667, 0.4313], ["Ga", 0.3333, 0.5, 0.4313], ["Ga", 0.5, 0.8333, 0.4313], ["Ga", 0.5, 0.3333, 0.4313], ["Ga", 0.6667, 0.6667, 0.4313], ["Ga", 0.8333, 1.0, 0.4313], ["Ga", 0.6667, 0.1667, 0.4313], ["Ga", 0.8333, 0.5, 0.4313], ["Ga", 0.0, 0.8333, 0.4313], ["Ga", 1.0, 0.3333, 0.4313], ["N", 0.0, 0.5, 0.4177], ["N", 0.1667, 0.8333, 0.4177], ["N", 0.0, 0.0, 0.4177], ["N", 0.1667, 0.3333, 0.4177], ["N", 0.3333, 0.6667, 0.4177], ["N", 0.3333, 0.1667, 0.4177], ["N", 0.5, 0.5, 0.4177], ["N", 0.6667, 0.8333, 0.4177], ["N", 0.5, 0.0, 0.4177], ["N", 0.6667, 0.3333, 0.4177], ["N", 0.8333, 0.6667, 0.4177], ["N", 0.8333, 0.1667, 0.4177], ["Ga", 0.0, 0.5, 0.376], ["Ga", 0.1667, 0.8333, 0.376], ["Ga", 0.0, 0.0, 0.376], ["Ga", 0.1667, 0.3333, 0.376], ["Ga", 0.3333, 0.6667, 0.376], ["Ga", 0.3333, 0.1667, 0.376], ["Ga", 0.5, 0.5, 0.376], ["Ga", 0.6667, 0.8333, 0.376], ["Ga", 0.5, 0.0, 0.376], ["Ga", 0.6667, 0.3333, 0.376], ["Ga", 0.8333, 0.6667, 0.376], ["Ga", 0.8333, 0.1667, 0.376], ["N", 0.1667, 0.6667, 0.3624], ["N", 0.3333, 1.0, 0.3624], ["N", 0.1667, 0.1667, 0.3624], ["N", 0.3333, 0.5, 0.3624], ["N", 0.5, 0.8333, 0.3624], ["N", 0.5, 0.3333, 0.3624], ["N", 0.6667, 0.6667, 0.3624], ["N", 0.8333, 1.0, 0.3624], ["N", 0.6667, 0.1667, 0.3624], ["N", 0.8333, 0.5, 0.3624], ["N", 0.0, 0.8333, 0.3624], ["N", 1.0, 0.3333, 0.3624], ["H", 0.3333, 1.0, 0.3407], ["H", 0.1667, 0.1667, 0.3407], ["H", 0.3333, 0.5, 0.3407], ["H", 0.5, 0.8333, 0.3407], ["H", 0.6667, 0.6667, 0.3407], ["H", 0.6667, 0.1667, 0.3407], ["H", 0.8333, 0.5, 0.3407], ["H", 0.0, 0.8333, 0.3407], ["H", 1.0, 0.3333, 0.3407], ["Ga", 0.9951, 0.5, 0.9988], ["Ga", 0.1749, 0.8335, 0.0005], ["Ga", 0.0109, 0.9998, 0.0004], ["Ga", 0.1616, 0.3292, 0.0021], ["Ga", 0.3326, 0.6676, 0.9985], ["Ga", 0.3314, 0.1632, 0.9983], ["Ga", 0.498, 0.5031, 0.0004], ["Ga", 0.667, 0.8369, 0.9998], ["Ga", 0.4961, 0.995, 0.0015], ["Ga", 0.6653, 0.3343, 0.0048], ["Ga", 0.8355, 0.6718, 0.9977], ["Ga", 0.8399, 0.175, 0.9967], ["N", 0.1625, 0.6585, 0.014], ["N", 0.3355, 0.0036, 0.0147], ["N", 0.1723, 0.1678, 0.0148], ["N", 0.3304, 0.4969, 0.014], ["N", 0.4997, 0.8312, 0.0143], ["N", 0.4988, 0.335, 0.013], ["N", 0.6688, 0.6693, 0.0126], ["N", 0.8411, 0.0069, 0.0112], ["N", 0.6718, 0.1698, 0.0131], ["N", 0.8302, 0.5036, 0.0132], ["N", 0.0026, 0.8277, 0.014], ["N", 0.9967, 0.3369, 0.0138], ["Ga", 0.1663, 0.665, 0.055], ["Ga", 0.3332, 0.0007, 0.0555], ["Ga", 0.1681, 0.1668, 0.0555], ["Ga", 0.3326, 0.4999, 0.0551], ["Ga", 0.4994, 0.8321, 0.0553], ["Ga", 0.4981, 0.3332, 0.0553], ["Ga", 0.6676, 0.6672, 0.0546], ["Ga", 0.835, 0.0019, 0.0541], ["Ga", 0.6682, 0.1663, 0.0553], ["Ga", 0.8345, 0.5023, 0.0553], ["Ga", 0.0005, 0.832, 0.0551], ["Ga", 0.9991, 0.3341, 0.0551], ["N", 0.0, 0.5, 0.0689], ["N", 0.1667, 0.8333, 0.0689], ["N", 0.0, 0.0, 0.0689], ["N", 0.1667, 0.3333, 0.0689], ["N", 0.3333, 0.6667, 0.0689], ["N", 0.3333, 0.1667, 0.0689], ["N", 0.5, 0.5, 0.0689], ["N", 0.6667, 0.8333, 0.0689], ["N", 0.5, 0.0, 0.0689], ["N", 0.6667, 0.3333, 0.0689], ["N", 0.8333, 0.6667, 0.0689], ["N", 0.8333, 0.1667, 0.0689], ["Ga", 0.0, 0.5, 0.1105], ["Ga", 0.1667, 0.8333, 0.1105], ["Ga", 0.0, 0.0, 0.1105], ["Ga", 0.1667, 0.3333, 0.1105], ["Ga", 0.3333, 0.6667, 0.1105], ["Ga", 0.3333, 0.1667, 0.1105], ["Ga", 0.5, 0.5, 0.1105], ["Ga", 0.6667, 0.8333, 0.1105], ["Ga", 0.5, 0.0, 0.1105], ["Ga", 0.6667, 0.3333, 0.1105], ["Ga", 0.8333, 0.6667, 0.1105], ["Ga", 0.8333, 0.1667, 0.1105], ["N", 0.1667, 0.6667, 0.1242], ["N", 0.3333, 1.0, 0.1242], ["N", 0.1667, 0.1667, 0.1242], ["N", 0.3333, 0.5, 0.1242], ["N", 0.5, 0.8333, 0.1242], ["N", 0.5, 0.3333, 0.1242], ["N", 0.6667, 0.6667, 0.1242], ["N", 0.8333, 1.0, 0.1242], ["N", 0.6667, 0.1667, 0.1242], ["N", 0.8333, 0.5, 0.1242], ["N", 0.0, 0.8333, 0.1242], ["N", 1.0, 0.3333, 0.1242], ["Ga", 0.1667, 0.6667, 0.1658], ["Ga", 0.3333, 1.0, 0.1658], ["Ga", 0.1667, 0.1667, 0.1658], ["Ga", 0.3333, 0.5, 0.1658], ["Ga", 0.5, 0.8333, 0.1658], ["Ga", 0.5, 0.3333, 0.1658], ["Ga", 0.6667, 0.6667, 0.1658], ["Ga", 0.8333, 1.0, 0.1658], ["Ga", 0.6667, 0.1667, 0.1658], ["Ga", 0.8333, 0.5, 0.1658], ["Ga", 0.0, 0.8333, 0.1658], ["Ga", 1.0, 0.3333, 0.1658], ["N", 0.0, 0.5, 0.1794], ["N", 0.1667, 0.8333, 0.1794], ["N", 0.0, 0.0, 0.1794], ["N", 0.1667, 0.3333, 0.1794], ["N", 0.3333, 0.6667, 0.1794], ["N", 0.3333, 0.1667, 0.1794], ["N", 0.5, 0.5, 0.1794], ["N", 0.6667, 0.8333, 0.1794], ["N", 0.5, 0.0, 0.1794], ["N", 0.6667, 0.3333, 0.1794], ["N", 0.8333, 0.6667, 0.1794], ["N", 0.8333, 0.1667, 0.1794], ["Ga", 0.0, 0.5, 0.2211], ["Ga", 0.1667, 0.8333, 0.2211], ["Ga", 0.0, 0.0, 0.2211], ["Ga", 0.1667, 0.3333, 0.2211], ["Ga", 0.3333, 0.6667, 0.2211], ["Ga", 0.3333, 0.1667, 0.2211], ["Ga", 0.5, 0.5, 0.2211], ["Ga", 0.6667, 0.8333, 0.2211], ["Ga", 0.5, 0.0, 0.2211], ["Ga", 0.6667, 0.3333, 0.2211], ["Ga", 0.8333, 0.6667, 0.2211], ["Ga", 0.8333, 0.1667, 0.2211], ["N", 0.1667, 0.6667, 0.2347], ["N", 0.3333, 1.0, 0.2347], ["N", 0.1667, 0.1667, 0.2347], ["N", 0.3333, 0.5, 0.2347], ["N", 0.5, 0.8333, 0.2347], ["N", 0.5, 0.3333, 0.2347], ["N", 0.6667, 0.6667, 0.2347], ["N", 0.8333, 1.0, 0.2347], ["N", 0.6667, 0.1667, 0.2347], ["N", 0.8333, 0.5, 0.2347], ["N", 0.0, 0.8333, 0.2347], ["N", 1.0, 0.3333, 0.2347], ["H", 0.3333, 1.0, 0.2564], ["H", 0.1667, 0.1667, 0.2564], ["H", 0.3333, 0.5, 0.2564], ["H", 0.5, 0.8333, 0.2564], ["H", 0.6667, 0.6667, 0.2564], ["H", 0.6667, 0.1667, 0.2564], ["H", 0.8333, 0.5, 0.2564], ["H", 0.0, 0.8333, 0.2564], ["H", 1.0, 0.3333, 0.2564], ["O", 0.1115, 0.2717, 0.9655], ["O", 0.6715, 0.8445, 0.961], ["Al", 0.5303, 0.1359, 0.9404], ["O", 0.3025, 0.5378, 0.6875], ["O", 0.7612, 0.7255, 0.6806], ["O", 0.3261, 0.7334, 0.8407], ["Al", 0.2071, 0.8401, 0.7416], ["O", 0.6502, 0.8449, 0.9125], ["O", 0.7729, 0.9475, 0.7907], ["Al", 0.562, 0.4351, 0.9324], ["O", 0.2812, 0.8201, 0.9708], ["O", 0.9593, 0.5885, 0.6845], ["B", 0.5469, 0.4824, 0.7157], ["O", 0.561, 0.5591, 0.869], ["O", 0.8449, 0.6879, 0.957], ["O", 0.563, 0.8104, 0.7532], ["O", 0.7539, 0.2496, 0.6773], ["B", 0.887, 0.4395, 0.8852], ["O", 0.9441, 0.4892, 0.8606], ["O", 0.0667, 0.9523, 0.6744], ["O", 0.2492, 0.0948, 0.6378], ["B", 0.3301, 0.1603, 0.9314], ["O", 0.6341, 0.0853, 0.9184], ["O", 0.0259, 0.0287, 0.718], ["B", 0.2905, 0.6008, 0.8357], ["Al", 0.2367, 0.8247, 0.8374], ["O", 0.3763, 0.5838, 0.7868], ["Al", 0.7648, 0.7933, 0.9354], ["O", 0.5456, 0.9591, 0.6666], ["B", 0.9802, 0.6563, 0.7087], ["O", 0.3878, 0.1702, 0.9609], ["O", 0.3755, 0.0715, 0.9183], ["O", 0.1189, 0.5466, 0.7668], ["B", 0.0178, 0.2633, 0.9455], ["O", 0.9042, 0.1522, 0.8192], ["Al", 0.7151, 0.0041, 0.6615], ["B", 0.3872, 0.5373, 0.9476], ["O", 0.4374, 0.5301, 0.7308], ["Al", 0.6333, 0.5657, 0.6595], ["B", 0.2623, 0.8014, 0.9422], ["O", 0.6696, 0.6066, 0.9147], ["O", 0.8107, 0.2991, 0.8945], ["B", 0.7211, 0.8867, 0.8862], ["O", 0.6386, 0.2348, 0.7333], ["O", 0.2445, 0.271, 0.8739], ["O", 0.5014, 0.0897, 0.6323], ["O", 0.4906, 0.4998, 0.9599], ["O", 0.339, 0.7974, 0.7412], ["Al", 0.7958, 0.2204, 0.8135], ["B", 0.4043, 0.538, 0.7024], ["B", 0.7744, 0.2526, 0.6498], ["B", 0.1227, 0.0177, 0.648], ["O", 0.5643, 0.0013, 0.7389], ["O", 0.2655, 0.176, 0.7923], ["O", 0.2743, 0.6361, 0.6348], ["O", 0.9495, 0.4992, 0.9601], ["O", 0.9974, 0.9753, 0.6325], ["Al", 0.6045, 0.2848, 0.6967], ["Al", 0.9985, 0.7747, 0.7958], ["O", 0.0525, 0.2769, 0.9181], ["O", 0.1567, 0.8819, 0.7748], ["O", 0.16, 0.5062, 0.8229], ["B", 0.0621, 0.0093, 0.9402], ["O", 0.7796, 0.3551, 0.6314], ["O", 0.881, 0.2374, 0.9553], ["B", 0.9046, 0.0321, 0.7128], ["Al", 0.9633, 0.6405, 0.9383], ["O", 0.1894, 0.9432, 0.7157], ["O", 0.9018, 0.4316, 0.7409], ["O", 0.5497, 0.0213, 0.9646], ["O", 0.025, 0.5532, 0.6346], ["B", 0.0288, 0.5363, 0.7471], ["O", 0.8338, 0.0505, 0.7331], ["O", 0.0899, 0.9848, 0.9673], ["O", 0.8755, 0.3967, 0.8037], ["O", 0.6841, 0.59, 0.7239], ["O", 0.1502, 0.3048, 0.78], ["O", 0.4182, 0.0782, 0.7583], ["B", 0.7851, 0.6835, 0.7072], ["B", 0.1503, 0.1881, 0.7873], ["B", 0.5338, 0.1107, 0.7435], ["B", 0.4746, 0.8585, 0.7439], ["O", 0.7251, 0.1635, 0.7785], ["O", 0.3692, 0.5449, 0.8457], ["Al", 0.2011, 0.4748, 0.7862], ["O", 0.5099, 0.5296, 0.6879], ["B", 0.1624, 0.666, 0.637], ["O", 0.748, 0.0027, 0.8731], ["B", 0.6631, 0.6491, 0.8862], ["O", 0.135, 0.7625, 0.9308], ["O", 0.8973, 0.8145, 0.8169], ["O", 0.6796, 0.4411, 0.6718], ["O", 0.795, 0.6251, 0.6349], ["O", 0.6721, 0.1821, 0.8412], ["Al", 0.3447, 0.9317, 0.8945], ["O", 0.1955, 0.3502, 0.636], ["O", 0.1822, 0.1196, 0.9262], ["O", 0.6709, 0.4272, 0.774], ["O", 0.6619, 0.6436, 0.7789], ["O", 0.4289, 0.2288, 0.8522], ["Al", 0.8294, 0.3519, 0.9335], ["O", 0.8494, 0.004, 0.6839], ["Al", 0.7623, 0.3391, 0.7641], ["O", 0.7234, 0.8713, 0.6392], ["O", 0.6533, 0.3308, 0.943], ["O", 0.88, 0.646, 0.7734], ["Al", 0.6833, 0.117, 0.8798], ["O", 0.9341, 0.939, 0.9285], ["B", 0.7387, 0.5672, 0.7746], ["O", 0.3701, 0.6326, 0.9623], ["Al", 0.5764, 0.9183, 0.9365], ["O", 0.3249, 0.478, 0.9235], ["Al", 0.0056, 0.524, 0.8252], ["O", 0.1893, 0.798, 0.634], ["O", 0.8921, 0.5167, 0.9102], ["Al", 0.7369, 0.781, 0.8067], ["O", 0.507, 0.3486, 0.7157], ["O", 0.5987, 0.7171, 0.8302], ["Al", 0.7144, 0.0097, 0.7603], ["Al", 0.8709, 0.8829, 0.6608], ["O", 0.0782, 0.7071, 0.8196], ["O", 0.7998, 0.1511, 0.6367], ["Al", 0.8516, 0.5147, 0.6549], ["O", 0.075, 0.6633, 0.7296], ["Al", 0.3129, 0.5069, 0.651], ["O", 0.4939, 0.0223, 0.8732], ["B", 0.5024, 0.0558, 0.6612], ["O", 0.3555, 0.9934, 0.8185], ["O", 0.0207, 0.065, 0.7896], ["B", 0.9065, 0.0598, 0.8012], ["B", 0.1002, 0.9758, 0.7046], ["Al", 0.3022, 0.0456, 0.7862], ["O", 0.9206, 0.7372, 0.7152], ["B", 0.5114, 0.612, 0.8465], ["Al", 0.2262, 0.3029, 0.9109], ["O", 0.2136, 0.8743, 0.8707], ["O", 0.4045, 0.3001, 0.9185], ["O", 0.7576, 0.7856, 0.8792], ["O", 0.3779, 0.8381, 0.924], ["B", 0.3367, 0.2517, 0.8625], ["Al", 0.5052, 0.6302, 0.7634], ["O", 0.4906, 0.5469, 0.6361], ["O", 0.4784, 0.1268, 0.6814], ["Al", 0.487, 0.1083, 0.8425]]}, "definitions": "The barrier for holes is the channel's valence edge less the insulator's, and that for electrons is the insulator's conduction edge less the channel's. By our own rule, the glass's valence edge passes over one filled level for every 20 anions, which in oxides usually puts it 0.2 to 0.7 eV under the highest, and with nitrogen can put it further. Its conduction edge passes over up to as many empty levels that are spread over fewer than ten atoms.", "run_times": ["r²SCAN and HSE06 on the channel's crystal (4 atoms): 11 s on 16 vCPUs (Intel Xeon).", "melt, quench and vibrations of the glass with PET-MAD, 6 runs (130 atoms): 977 to 2,703 s each on 4 vCPUs (AMD EPYC, Intel Xeon).", "r²SCAN relaxation of the glass in the DFT code, 6 runs (130 atoms): 220 to 573 s each on 16 vCPUs (AMD EPYC, Intel Xeon).", "levels of the glass in the DFT code, once with HSE06 and twice with dielectric-dependent PBE0, 6 runs (130 atoms): 246 to 554 s each on 16 vCPUs (AMD EPYC, Intel Xeon).", "melt and quench of the insulator on the channel with PET-MAD, 10 runs (312 atoms): 1,243 to 1,884 s each on 16 vCPUs (AMD EPYC).", "r²SCAN relaxation of the stack in the DFT code, 10 runs (402 atoms): 347 to 809 s each on 16 vCPUs (AMD EPYC, Intel Xeon)."]}